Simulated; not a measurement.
{"formula": "Au3In2Bi", "space_group": "Cmcm", "property": "Mössbauer parameters", "of": {"nucleus": "197Au"}, "method": {"name": "r²SCAN", "program": "dft", "known_error": "Those of linear gold(I) were 11 to 38% too small, and those of square-planar gold(III) up to 1.9 mm/s off, most of all where the measured one is near zero."}, "notes": ["Spin–orbit coupling is left out, which can move the gradients at and beside Au, In and Bi. In our tests it moved some heavy elements' by next to nothing, and Bi's in Bi₂Se₃ by over half.", "The line was fitted to shifts from −1.47 to +2.45 mm/s, so one outside that range may be further off."], "structure": {"cell": {"a": 13.283, "b": 7.593, "c": 5.596}, "sites": [["Au", "4a", 0, 0, 0], ["Au", "8e", 0.3207, 0, 0], ["In", "8g", 0.1629, 0.1704, 0.25], ["Bi", "4c", 0, 0.6626, 0.25]], "relaxed_in": "r²SCAN", "starting_structure": "a guess, made by putting other elements into another crystal's structure, and relaxing or resizing it with learned potentials"}, "values": {"sites": {"Au1": {"isomer_shift_mm_per_s": null, "quadrupole_splitting_mm_per_s": -1.87, "Vzz_1e21_V_per_m2": -16.5, "asymmetry": 0.63, "Vzz_axis": "towards a neighbouring Au"}, "Au2": {"isomer_shift_mm_per_s": null, "quadrupole_splitting_mm_per_s": -1.97, "Vzz_1e21_V_per_m2": -18.5, "asymmetry": 0.07, "Vzz_axis": "towards a neighbouring Au"}}}, "ground_state": {"method": "r²SCAN", "program": "dft", "energy_above_hull_meV_per_atom": 4, "magnetic_order": "none"}, "notes_on_the_results": {"notes": ["The parameters are for atoms at rest. Velocities are for the γ ray of 77.3 keV. The splitting has the sign of eQVzz, for the ground level's tabulated quadrupole moment Q of +547 mb (Stone, IAEA, INDC(NDS)-0833, 2021). A site's number counts its element's sites in the structure's order.", "At Au1 the isomer shift comes out as +2.50 mm/s.", "At Au2 the isomer shift comes out as +2.73 mm/s.", "By Löwdin's projections in the DFT code, Au1's d orbitals hold 9.64 electrons, and dxy + dx²−y² − (dxz + dyz)/2 − dz² is 0.00, with z along the axis of Vzz; Au2's d orbitals hold 9.65 electrons, and dxy + dx²−y² − (dxz + dyz)/2 − dz² is +0.01, with z along the axis of Vzz. These counts move charge from anions to cations, so they compare only between sites with like neighbours, and to about 0.03 electron. A positive imbalance makes Vzz more positive, but uneven p orbitals, which aren't counted, often outweigh it.", "The isomer shift is against a source in Pt, from the density at the nucleus by a straight line that is fitted to the measured shifts of 12 sites. It misses those by nearly a fifth of their range, so the shift isn't given as a value."]}, "run_times": {"this_property": ["r²SCAN single point with electric field gradients (12 atoms, 720 k-points): 54 s on 4 vCPUs (Intel Xeon).", "r²SCAN single point with electric field gradients on a coarser k-mesh as a check (12 atoms, 320 k-points): 50 s on 4 vCPUs (Intel Xeon).", "r²SCAN single point (12 atoms, 336 k-points): 68 s on 16 vCPUs (AMD EPYC).", "Together these used 25 vCPU-minutes."]}}